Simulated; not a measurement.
{"material": "amorphous Al₆₅Si₃₅ oxynitride with 7% N", "family": "silicate glasses and oxynitrides", "design": {"base": "Al", "second": "Si", "second_percent": 35, "third": null, "third_percent": 0, "fourth": null, "fourth_percent": 0, "nitrogen": 7}, "nominal_atomic_percent": {"Al": 24.82, "N": 4.33, "O": 57.48, "Si": 13.37}, "method": "One cell of this glass, which learned potentials quenched from the melt and DFT then relaxed. One cell's values scatter about the glass's. Springs kept the hot anions from pairing. So fast a quench leaves more disorder than a real glass has, and the composition may really crystallise or unmix. VASP then calculated the cells in r²SCAN+rVV10 at one k-point, without spin. A cell counts as relaxed if no force is over 0.15 eV/Å. A learned potential proposes how the ions follow a strain or a field, and directions in which it slides are pinned. That can leave one cell's modulus a fifth too high. The moduli are Voigt's averages, an upper bound. Neighbours are counted within 1.32 times the cation's usual distance to its three nearest anions, and their means are over the cations. The mean bond length averages each kind of bond's median. The formation energy is from the elements' crystals and molecules, whose runs had their own cutoff and k-meshes, with no correction. The electrons' responses are plain r²SCAN's. The spectrum is of independent electrons on a finer mesh, with the empty bands raised by HSE06's shift. Tauc's line is fitted where α is 30,000 to 200,000 per cm, and no gap is given where it ends well below the cells' lowest transitions. The index is at 633 nm, from ε∞ in a finite field, with that spectrum's dispersion.", "check_against_measurements": {"summary": "Against measurements on dense films and bulk glasses of oxides and oxynitrides, this method's mean error, and its root-mean-square error in a change, were: density 1% low and 5% (45 cases); Young's modulus 18% low and 21% (29 cases); index 1% high and 3% (34 cases); dielectric constant κ 3% low and 37% (76 cases); Tauc gap 13% low and 23% (31 cases, and 1 with no value). Over amorphous materials of all sorts, they were 1% high and 2% for 50 bond lengths, and 1% high and 13% for 53 coordination numbers. No formation energy or thermal conductivity was compared.", "properties": {"density": {"bar": "met", "least_change_taken_as_resolved": "12%"}, "Young's modulus": {"bar": "missed, with an error in a change of 21% (23% among films), against a bar of 11% and 64% for predicting no change", "least_change_taken_as_resolved": "26%"}, "refractive index": {"bar": "missed, with an error in a change of 4.1% among films, against a bar of 3.5% and 19% for predicting no change", "least_change_taken_as_resolved": "7%"}, "dielectric constant κ": {"bar": "missed, with an error in a change of 37% (45% among films), against a bar of 15% and 90% for predicting no change", "least_change_taken_as_resolved": "57%"}, "Tauc gap": {"bar": "missed, with an error in a change of 23%, against a bar of 9% and 39% for predicting no change", "least_change_taken_as_resolved": "26%"}, "mean bond length": {"bar": "missed, with an error in a change of 2.7% among films, against a bar of 2% and 22% for predicting no change", "least_change_taken_as_resolved": "4%"}, "mean coordination number": {"bar": "missed, with an error in a change of 13% (15% among films), against a bar of 10% and 69% for predicting no change", "least_change_taken_as_resolved": "17%"}}}, "atoms_in_the_cell": {"Al": 25, "N": 5, "O": 58, "Si": 14}, "density_g_per_cm3": 2.89, "youngs_modulus_gpa": 132.027, "mean_coordination": 4.282, "mean_bond_length_angstrom": 1.754, "formation_energy_ev_per_atom": -2.935, "static_dielectric_constant": 7.467, "refractive_index": 1.647, "tauc_gap_ev": 5.968, "bulk_modulus_gpa": 107.331, "shear_modulus_gpa": 50.976, "electronic_dielectric_constant": 2.672, "hse06_gap_between_levels_at_gamma_ev": 5.136, "failures": [], "structure_from_the_learned_potential": {"cubic_cell_side_angstrom": 10.597, "positions_angstrom": {"Al": [[8.378, 2.67, 6.702], [10.285, 0.204, 0.715], [6.627, 8.964, 8.117], [9.545, 7.501, 7.988], [4.308, 7.4, 10.152], [2.779, 10.173, 4.123], [0.444, 1.747, 3.524], [7.018, 8.257, 5.17], [8.149, 5.88, 5.928], [1.27, 4.648, 9.723], [8.722, 0.07, 8.285], [3.724, 4.511, 0.844], [6.082, 1.651, 4.518], [0.218, 5.285, 5.596], [8.523, 0.539, 5.076], [3.149, 10.24, 9.25], [10.145, 9.205, 4.571], [3.359, 7.025, 2.502], [2.047, 2.324, 1.321], [2.44, 4.38, 3.728], [1.26, 7.901, 10.26], [4.523, 9.826, 1.347], [7.228, 5.152, 1.32], [8.864, 6.437, 2.954], [5.56, 0.98, 9.27]], "N": [[1.784, 10.265, 7.946], [4.607, 7.913, 1.414], [4.632, 1.104, 5.391], [8.4, 4.145, 5.621], [5.475, 7.67, 8.746]], "O": [[8.442, 8.904, 7.957], [6.009, 4.954, 8.09], [2.049, 1.198, 4.528], [1.932, 5.643, 5.081], [0.35, 9.114, 0.828], [7.117, 6.899, 1.898], [6.903, 6.948, 6.648], [0.625, 2.278, 8.249], [9.172, 5.885, 1.243], [0.685, 6.257, 10.308], [1.474, 3.174, 2.889], [5.605, 2.692, 9.418], [1.819, 7.45, 1.735], [8.689, 0.228, 1.312], [0.544, 3.605, 5.985], [0.714, 1.169, 1.757], [3.852, 2.566, 1.527], [0.497, 8.142, 8.586], [8.405, 9.352, 5.127], [4.471, 0.123, 7.991], [3.676, 5.816, 10.301], [10.076, 0.354, 9.502], [7.451, 4.588, 10.296], [4.4, 6.262, 6.425], [9.767, 6.354, 6.614], [3.261, 5.269, 2.44], [2.754, 2.367, 6.872], [7.004, 0.036, 8.868], [9.949, 7.975, 3.08], [3.643, 10.404, 2.654], [1.784, 4.612, 8.068], [10.079, 0.347, 4.231], [1.285, 9.295, 3.575], [9.479, 2.602, 3.629], [7.219, 0.573, 3.565], [6.004, 9.398, 6.421], [6.369, 1.593, 1.267], [5.95, 8.382, 3.811], [9.192, 0.993, 6.877], [3.403, 7.422, 4.195], [10.178, 4.161, 9.938], [3.52, 3.481, 4.684], [3.364, 9.555, 5.687], [0.202, 8.874, 6.131], [5.552, 4.314, 1.306], [2.199, 3.718, 0.243], [8.017, 6.866, 4.483], [5.789, 2.9, 3.43], [4.523, 0.03, 10.396], [7.874, 4.658, 2.909], [8.893, 6.562, 9.261], [2.885, 8.548, 9.912], [6.386, 9.636, 1.599], [7.305, 1.695, 5.7], [10.064, 5.272, 3.934], [2.009, 0.901, 10.113], [7.879, 3.026, 8.279], [2.291, 7.571, 6.838]], "Si": [[6.097, 8.072, 2.266], [1.324, 8.808, 7.257], [7.274, 0.415, 1.963], [4.604, 10.325, 6.363], [0.969, 0.836, 8.827], [6.733, 3.828, 9.056], [0.725, 8.448, 2.318], [9.638, 5.617, 10.32], [5.411, 2.783, 1.913], [1.466, 3.263, 7.265], [3.24, 2.076, 5.35], [8.892, 4.016, 4.006], [3.067, 6.792, 5.643], [5.572, 6.42, 7.571]]}}, "structure_relaxed_by_dft": {"cubic_cell_side_angstrom": 10.588, "positions_angstrom": {"Al": [[8.371, 2.666, 6.702], [10.275, 0.197, 0.707], [6.629, 8.953, 8.106], [9.539, 7.502, 7.976], [4.301, 7.39, 10.139], [2.766, 10.159, 4.121], [0.448, 1.741, 3.518], [7.018, 8.257, 5.166], [8.136, 5.879, 5.926], [1.268, 4.65, 9.71], [8.71, 0.082, 8.28], [3.712, 4.5, 0.837], [6.089, 1.649, 4.517], [0.215, 5.279, 5.598], [8.532, 0.538, 5.075], [3.145, 10.239, 9.244], [10.141, 9.191, 4.566], [3.354, 7.014, 2.507], [2.045, 2.304, 1.302], [2.421, 4.379, 3.716], [1.26, 7.899, 10.249], [4.508, 9.816, 1.34], [7.22, 5.153, 1.321], [8.85, 6.433, 2.951], [5.551, 0.978, 9.259]], "N": [[1.783, 10.262, 7.938], [4.605, 7.902, 1.416], [4.634, 1.115, 5.394], [8.383, 4.142, 5.621], [5.474, 7.663, 8.744]], "O": [[8.444, 8.908, 7.953], [6.023, 4.948, 8.074], [2.048, 1.196, 4.527], [1.924, 5.644, 5.081], [0.343, 9.1, 0.82], [7.117, 6.899, 1.903], [6.897, 6.961, 6.645], [0.629, 2.29, 8.255], [9.16, 5.878, 1.244], [0.687, 6.254, 10.307], [1.471, 3.165, 2.876], [5.578, 2.693, 9.409], [1.824, 7.444, 1.729], [8.683, 0.219, 1.305], [0.55, 3.596, 5.968], [0.714, 1.154, 1.756], [3.849, 2.568, 1.521], [0.501, 8.134, 8.581], [8.405, 9.346, 5.123], [4.467, 0.118, 7.984], [3.669, 5.806, 10.283], [10.065, 0.355, 9.492], [7.438, 4.577, 10.293], [4.404, 6.241, 6.424], [9.756, 6.342, 6.616], [3.25, 5.263, 2.432], [2.757, 2.369, 6.869], [6.995, 0.038, 8.861], [9.931, 7.969, 3.073], [3.628, 10.391, 2.649], [1.776, 4.624, 8.05], [10.082, 0.34, 4.223], [1.283, 9.275, 3.576], [9.475, 2.597, 3.635], [7.222, 0.574, 3.56], [6.002, 9.394, 6.411], [6.367, 1.598, 1.262], [5.941, 8.387, 3.813], [9.205, 0.993, 6.868], [3.405, 7.41, 4.197], [10.164, 4.164, 9.915], [3.51, 3.491, 4.674], [3.356, 9.549, 5.683], [0.212, 8.832, 6.118], [5.542, 4.324, 1.311], [2.189, 3.707, 0.234], [8.004, 6.861, 4.479], [5.789, 2.899, 3.432], [4.522, 0.032, 10.389], [7.867, 4.649, 2.902], [8.883, 6.569, 9.255], [2.884, 8.55, 9.913], [6.376, 9.631, 1.596], [7.306, 1.684, 5.703], [10.051, 5.275, 3.938], [2.008, 0.912, 10.111], [7.867, 2.997, 8.284], [2.312, 7.561, 6.856]], "Si": [[6.087, 8.068, 2.269], [1.331, 8.801, 7.253], [7.269, 0.416, 1.957], [4.603, 10.32, 6.354], [0.967, 0.839, 8.816], [6.722, 3.817, 9.053], [0.721, 8.436, 2.312], [9.629, 5.621, 10.313], [5.408, 2.789, 1.912], [1.467, 3.264, 7.258], [3.241, 2.083, 5.344], [8.878, 4.01, 4.007], [3.069, 6.779, 5.648], [5.572, 6.417, 7.572]]}}, "run_times": ["melt and quench on the learned potential PET-MAD-S 1.6 (with VASP's single points, to correct its pressure), 6 runs (97 to 102 atoms): 5,917 to 7,199 s each on 4 vCPUs (AMD EPYC).", "r²SCAN+rVV10 relaxation in VASP, 6 runs (97 to 102 atoms): 201 to 452 s each on 16 vCPUs (AMD EPYC, Intel Xeon).", "r²SCAN response to a field in VASP, 4 runs (97 to 102 atoms): 728 to 1,171 s each on 16 vCPUs (AMD EPYC).", "r²SCAN+rVV10 force constants in VASP, 4 runs (97 to 102 atoms): 324 to 545 s each on 16 vCPUs (AMD EPYC, Intel Xeon).", "r²SCAN+rVV10 elastic constants in VASP, 6 runs (97 to 102 atoms): 564 to 930 s each on 16 vCPUs (AMD EPYC).", "HSE06 levels in VASP, 4 runs (97 to 102 atoms): 110 to 150 s each on 16 vCPUs (AMD EPYC, Intel Xeon).", "r²SCAN optical spectrum in VASP, 4 runs (97 to 102 atoms): 498 to 622 s each on 16 vCPUs (AMD EPYC)."]}